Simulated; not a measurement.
{"formula": "SiTeCl", "space_group": "C2/m", "property": "refractive index and optical absorption", "method": {"name": "r²SCAN+rVV10 by independent particles, moved to HSE06's gap, without excitons, local fields, phonons or spin–orbit coupling", "program": "dft", "known_error": "In our tests on 54 crystals with direct gaps over 1.2 eV, it missed the refractive index measured below the gap by 3% on average, while Abbe numbers were about a quarter too high, and absorption near the edge was often only half the measured."}, "notes": ["Local fields would lower the index and the absorption most for light polarised perpendicular to its chains. If p, d or f levels of Te form a band edge, spin–orbit coupling mixes them, which can brighten a weak or forbidden transition, though not one that parity forbids, and can shrink the spread between polarisations.", "The onsets share the error of HSE06's gap. In our tests on 150 semiconductors to which it gave 1 to 4 eV, HSE06 missed the measured gap by 0.3 eV on average, and was up to about 1 eV too narrow in ionic ones.", "Coordinates of k are in the reciprocal axes of the conventional cell.", "The remaining notes are on the crystal's structure and ground state.", "The gap in r²SCAN+rVV10 is typically 20 to 30% too narrow, by our tests."], "caution": "The crystal's structure or ground state is in some doubt; see the notes after the results.", "values": {"refractive_index_at_long_wavelengths": 2.3, "electronic_permittivity": 5.3, "refractive_index_at_589_nm": 2.46, "refractive_index_at_589_nm_by_polarisation": {"along a": 2.1, "perpendicular to the ab plane": 2.44, "along b": 2.78}, "birefringence_at_long_wavelengths": 0.533, "birefringence_at_589_nm": 0.686, "abbe_number": null, "onset_of_direct_absorption_at_1_per_μm_eV": 2.99, "onset_above_band_gap_eV": 0.82, "onset_of_direct_absorption_at_10_per_μm_eV": 3.52, "direct_absorption_at_589_nm_per_μm": 0, "efficiency_of_an_ideal_solar_cell_0.5_μm_thick_by_direct_absorption_percent": 4.5}, "structure": {"cell": {"a": 16.649, "b": 3.804, "c": 6.65, "beta": 118.86}, "sites": [["Si", "4i", 0.0771, 0, 0.139], ["Te", "4i", 0.3838, 0, 0.5837], ["Cl", "4i", 0.1517, 0, 0.9658]], "relaxed_in": "r²SCAN+rVV10", "starting_structure": "a calculated one from the Alexandria database"}, "ground_state": {"method": "r²SCAN+rVV10", "program": "dft", "energy_above_hull_meV_per_atom": 43, "magnetic_order": "none"}, "notes_on_the_results": {"notes": ["Every transition is moved up by 0.52 eV, which makes the least direct gap 2.61 eV, as in HSE06. The band gap in HSE06 is 2.17 eV, and without phonons nothing is absorbed between the two.", "The transition across r²SCAN+rVV10's least direct gap, at a point near k = (0.02, 0.49, −0.5), is weak: its Kane energy 2|p|²/m is 0.10 eV, as a mean over polarisations. The first transition at that point whose mean Kane energy is 1 eV or more lies 0.98 eV higher.", "Direct absorption that is under 1 per μm, but can still matter in a thick piece, begins at the least direct gap of 2.61 eV.", "Some polarisation reaches 1 per μm at 2.79 eV, and at 3.18 eV all of them do, a spread of 0.39 eV. The first polarisation lies nearly perpendicular to the bc plane and the last at 19° from c, 68° apart.", "Up to 10 eV, the mean ε₂, smoothed by 0.1 eV, has peaks of 8.9 at 4.5 eV, 5.4 at 6.3 eV and 7.1 at 7.9 eV.", "The mean index rises by 0.1443 from 656 to 486 nm, for an Abbe number of 10.1, which doesn't count, since the crystal absorbs at or near those wavelengths.", "Sunlight (AM1.5G) offers 11.2 mA/cm² above the band gap of 2.17 eV, of which a film 500 nm thick on a mirror, with no reflection at its front, absorbs 2.7 by direct transitions. With only the radiative loss of a perfect absorber with that gap, a film's efficiency would be 4.5%. With so indirect a gap a real film also absorbs with a phonon's help, as silicon does, and could be far more efficient.", "The remaining notes are on the crystal's structure and ground state.", "The crystal's relaxation moved far from the starting structure."]}, "run_times": {"this_property": ["HSE06 single point with band energies (6 atoms, 48 k-points, bands at 4 k-points): 12 s on 16 vCPUs (Intel Xeon).", "r²SCAN+rVV10 single point with independent-particle optics (6 atoms, 96 k-points, 48-point k-mesh for the optics, 60 bands, k·p interpolation between the k-points): 33 s on 4 vCPUs (Intel Xeon).", "r²SCAN+rVV10 single point with independent-particle optics (6 atoms, 96 k-points, 1 k-point for the optics, 13 empty bands): 27 s on 4 vCPUs (Intel Xeon).", "Together these used 7.2 vCPU-minutes."]}}